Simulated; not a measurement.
{"formula": "Zn2Sn2As3N", "space_group": "C2", "property": "point defect", "of": {"defect": "As vacancy", "site": ["As", "2a", 0, 0.7284, 0]}, "method": {"name": "HSE06 supercell at one k-point, with the atoms held where r²SCAN left them after a search in PBEsol, and corrected for its size", "program": "VASP 6.6.1, with our DFT code for the band gap and the permittivities, and pydefect 0.10.1 for the correction", "known_error": "Seven anion vacancies' levels were 0.5 eV from measured ones on average; those tests had no host whose gap r²SCAN closes."}, "notes": ["Charges from +3 to −1 were calculated, in a supercell of 48 atoms whose images lie 10.5 Å apart. There, at one mean-value k-point, away from Γ, VASP relaxed 13 defect structures with PBEsol, and then, with r²SCAN, the best at each charge that the defect held. A relaxation stops, often at its first step in the second functional, once it is predicted to gain under 4 meV more in the first or 8 meV in the second, and that gain is counted. One that runs out of steps may have up to 50 meV left. The size correction (after Kumagai and Oba) uses a static permittivity of 16 to 21 by axis, from our DFT code's perturbation theory with r²SCAN. That functional gives this crystal next to no gap, so the permittivity is a rough one, from a coarse k-mesh that avoids the points of high symmetry. Of two sites it is on the one that is lowest at a charge of +3, by 0.20 eV in PBEsol. Its other charges were started only there, and on another site its levels may differ.", "The values leave out spin–orbit coupling."], "caution": "Some of these results are doubtful; see the notes after them.", "values": {"host_band_gap_eV": 0.28, "stable_charges": [1, 0], "further_charges_may_be_stable": true, "transition_levels": [{"charges": "+1/0", "above_valence_band_eV": null, "below_conduction_band_eV": null}]}, "structure": {"cell": {"a": 12.356, "b": 5.621, "c": 5.576, "beta": 116.45}, "sites": [["Zn", "4c", 0.1066, 0, 0.8103], ["Sn", "4c", 0.1169, 0.4271, 0.3949], ["As", "2a", 0, 0.7284, 0], ["As", "4c", 0.2488, 0.7098, 0.7829], ["N", "2b", 0, 0.2142, 0.5]], "relaxed_in": "r²SCAN", "starting_structure": "a calculated one from the Open Quantum Materials Database"}, "ground_state": {"method": "r²SCAN", "program": "our DFT code", "energy_above_hull_meV_per_atom": 92, "magnetic_order": "none"}, "notes_on_the_results": {"notes": ["VASP then ran HSE06 on three of the defect's structures and on the perfect cell, with the atoms held. Those are the states that were stable in r²SCAN or might become so, and the hybrid hasn't tested any other charge. The valence-band top is the perfect cell's highest level, moved by r²SCAN's step from its k-point to the true top, and the gap of 0.3 eV is HSE06's by our DFT code.", "As the Fermi level rises through the gap, the defect's charge goes from +1 to 0. (+1/0) isn't settled: at a charge of 0, not every starting structure settled in the search for a distortion that traps its electron. It isn't known whether the defect can turn negative.", "Counting from the valence-band top, the study from r²SCAN's energies, in the same gap, has (+1/0) not settled.", "At a charge of +1, its 2 nearest Zn (at first 2.53 Å away) move about 0.4 Å outwards, and its 2 nearest Sn (at first 2.64 Å away) move about 0.25 Å inwards.", "These further numbers aren't settled. By HSE06's own states, at +1, 0 and −1, (+1/0) lies 0.21 eV inside the conduction band.", "In r²SCAN the crystal's bands meet or nearly do, so its step to the valence-band top is rough.", "The remaining notes are on the crystal's structure and ground state.", "The ground state's bands, in r²SCAN, touch or overlap only slightly, and that functional can close a real gap."]}, "run_times": {"this_property": ["Our DFT code, r²SCAN single point (8 atoms, 48 k-points): 9 s on 4 vCPUs (Intel Xeon Platinum 8488C).", "Our DFT code, HSE06 single point with band energies, 3 runs (8 atoms, 5×5×5 k-mesh): from 2.7 min (bands at 2 k-points) to 3.3 min (bands at 5 k-points) on 16 vCPUs (AMD EPYC), summing to 9.0 min.", "Our DFT code, r²SCAN single point with band energies (8 atoms, 135 k-points, bands at 4 k-points): 19 s on 4 vCPUs (Intel Xeon Platinum 8488C).", "Our DFT code, r²SCAN DFPT permittivity and Born charges with their ground state (8 atoms, 48 k-points): 7.2 min on 4 vCPUs (AMD EPYC).", "Our DFT code, r²SCAN DFPT Γ-point phonons with their ground state (8 atoms, 48 k-points): 38 min on 4 vCPUs (Intel Xeon 6975P-C).", "pydefect, finite-size charge corrections, 14 runs: 2 to 3 s each on 4 vCPUs (AMD EPYC), summing to 32 s.", "Its runs, timed or not, include those on the perfect crystal, and the semilocal search for the defect's structures."]}}